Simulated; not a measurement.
{"material": "amorphous Ta₂O₅", "defect": "Si in place of O", "method": "These results are calculated by density functional theory, in the hybrid HSE06 unless a key names another functional. The film is modelled by 6 periodic cells, with no surface, which were chosen from 8 for a low energy and a wide gap. First the learned potential PET-MAD-S 1.6 quenched them from the melt at about 70 K/ps, with springs to keep hot anions from pairing. r²SCAN then aged each by keeping whichever of over 100 local disturbances lowered it, and r²SCAN+rVV10 relaxed it to zero stress. Plain r²SCAN then relaxed its atoms once more. Each site is a random O atom of a cell. The film only relaxes about the defect, and isn't melted or annealed with it, so an impurity that was there during growth may be bonded otherwise. Our plane-wave PAW DFT code relaxed each charge at fixed volume and spin, first in r²SCAN (500 eV) from distorted starts and from the neighbouring charges' structures, and then in HSE06 (450 eV) from the best of those, at Γ. Spin–orbit coupling and zero-point motion are left out. Charged cells have Kumagai and Oba's correction, and vertical levels that of Gake et al., both in our own code, with the film's dielectric constants from perturbation theory in r²SCAN, at Γ in one to three of its cells.", "known_error": "In our tests, mostly on vacancies, H and main-group guests in oxides and nitrides, a site's thermodynamic level in HSE06 moved by 0.05 eV in VASP at the same structures (root mean square), by 0.2 in a cell four times as large, and by 0.2 with 60% more starts, which moved a mean of six sites by 0.1. Most hardly moved, and a few by 1 eV or more. Those starts moved HSE06's vertical levels by 0.4 eV, and formation energies in both HSE06 and r²SCAN by 0.2, apart from two sites in Si₃N₄. Where we compared them, HSE06's gaps of such cells lay from about 1.5 eV under measured ones (SiO₂ and AlN) to about 1 over (Nb₂O₅), so whether a level near an edge is in a real film's gap isn't settled.", "check_against_measurements": "In HSE06, eleven vertical levels in amorphous oxides were 0.9 eV from measured absorption, photoemission and detrapping energies (root mean square), which misses our bar of 0.6, though an absorption also has the attraction that these leave out. The error in a change was 1.2 eV, against 2.1 for predicting none. HSE06's thermodynamic levels in two silicate glasses failed against redox potentials in melts: under 80% of pairs were in order, and changes were worse than predicting none. A melt compensates each charge and these cells don't, and the errors follow the defect's charge, by about 1 eV for each unit.", "definitions": "A level is the Fermi level at which two relaxed charges are equal in energy, whatever barrier lies between them. A vertical level keeps the atoms of its first charge, and has no attraction between electron and hole. Each method's edges are its own highest filled and lowest empty levels of the same cell with nothing added. They can be tail states, and they and the film's own traps can lie on the miscoordinated atoms that a fast quench leaves. U is the level at which a charge gains an electron less that at which it loses one. It is given only at sites where every carrier is on or beside the defect, so its mean needn't be the difference of the mean levels. A carrier counts as spread if under about half of it lies in a sphere of 15 atoms' volume. So small a cell can't hold a shallow, hydrogen-like state. A state with no unpaired electron is spin-restricted. Each method has its own state of each charge, which is the lowest that it found, except that one with a spread carrier has to be 0.7 eV lower to count, and one with a carrier trapped elsewhere 0.5 eV. Charges that weren't tried can be lower, as the film itself can trap further carriers. A bond is any contact within 0.45 Å of the covalent radii's sum that no third atom bridges at over 80°. Formation energies have the Fermi level at the method's own valence edge, and exchange atoms with Si and O₂ molecules. They leave out what the glass itself gained, where undoing the defect shows a gain. An atom's spin or share is that in its Voronoi cell.", "charges_tried": ["+2", "+1", "0", "−1", "−2"], "site": "5 of 6", "place_angstrom": [5.18, 7.85, 2.11], "bonds_of_the_O_that_was_there_in_r2scan": "Ta at 1.93, Ta at 1.94 Å", "the_host_cells_atoms_by_number_of_bonds_in_r2scan": {"O": {"2": 46, "3": 28, "4": 1}, "Ta": {"5": 4, "6": 22, "7": 4}}, "structure_before_relaxing_made_from_the_r2scan_host": {"lattice_angstrom": [[11.188, -0.169, 0.145], [-0.169, 11.082, -0.002], [0.145, -0.003, 11.201]], "positions_angstrom": {"O1": [6.1, 0.51, 3.44], "O2": [3.11, 2.19, 7.35], "O3": [4.38, 4.87, 0.02], "O4": [6.13, 5.09, 5.58], "O5": [0.82, 10.47, 2.0], "O6": [4.6, 9.61, 4.82], "O7": [9.09, 10.78, 1.97], "O8": [0.57, 0.98, 8.39], "O9": [0.73, 4.13, 7.54], "O10": [9.71, 7.68, 3.4], "O11": [3.5, 2.63, 1.59], "O12": [9.59, 8.35, 9.29], "O13": [4.01, 9.97, 1.25], "O14": [8.76, 10.92, 9.41], "O15": [4.6, 9.09, 10.07], "O16": [3.33, 5.51, 2.93], "O17": [3.1, 0.1, 9.02], "O18": [5.71, 1.5, 1.23], "O19": [4.59, 2.23, 10.13], "O20": [6.05, 4.83, 8.09], "O21": [6.39, 0.8, 9.21], "O22": [9.71, 0.14, 6.88], "O23": [9.81, 6.3, 5.38], "O24": [10.11, 3.0, 6.06], "O25": [3.86, 6.84, 5.2], "O26": [0.37, 4.98, 4.87], "O27": [10.15, 3.55, 3.37], "O28": [6.95, 10.17, 12.5], "O29": [2.79, 3.98, 9.33], "O30": [-0.03, 6.55, 7.56], "O31": [8.14, 2.35, 8.05], "O32": [9.14, 8.61, 0.85], "O33": [0.93, 9.66, 8.52], "O34": [7.57, 3.11, 5.21], "O35": [7.09, 9.66, 7.77], "O36": [0.01, 6.6, 10.35], "O37": [0.49, 1.55, 3.14], "O38": [0.89, 6.17, 2.88], "O39": [8.79, 1.08, 3.94], "O40": [1.52, 7.44, 5.15], "O41": [5.89, 5.18, 2.36], "O42": [2.36, 9.25, 3.44], "O43": [8.45, 7.59, 7.0], "O44": [1.82, 1.86, 10.88], "O45": [2.09, 7.64, 9.39], "O46": [1.74, 10.23, 5.74], "O47": [2.69, 7.3, 1.06], "O48": [7.92, 6.28, 9.79], "O49": [4.79, 10.83, 7.16], "O50": [7.19, 0.45, 6.14], "O51": [6.9, 3.79, 10.48], "O52": [0.43, 8.21, 1.3], "O53": [1.65, 4.66, 0.56], "O54": [2.71, 4.32, 5.5], "O55": [5.72, 6.98, 11.16], "O56": [10.16, 5.57, 1.59], "O57": [7.99, 1.14, 0.3], "O58": [3.09, 0.8, 3.71], "O59": [7.5, 2.82, 2.52], "O60": [0.53, 1.07, 5.44], "O61": [8.24, 5.35, 3.58], "O62": [7.25, 9.03, 10.39], "O63": [5.06, 3.07, 3.88], "O64": [3.33, 8.65, 7.23], "O65": [7.87, 9.23, 5.02], "O66": [10.68, -0.37, -0.19], "O67": [5.91, 7.12, 8.54], "O68": [3.61, 5.64, 7.52], "O69": [5.64, 2.48, 7.24], "O70": [10.62, 9.77, 4.23], "O71": [2.04, 9.85, 10.88], "O72": [10.64, 8.9, 6.71], "O73": [8.71, 4.79, 7.34], "O74": [5.92, 7.94, 6.22], "Ta75": [8.67, 10.23, 11.2], "Ta76": [4.54, 1.67, 2.87], "Ta77": [6.48, 2.0, 10.72], "Ta78": [6.83, 4.14, 3.71], "Ta79": [2.9, 3.38, -0.1], "Ta80": [3.0, 8.69, 5.35], "Ta81": [2.57, 3.99, 7.44], "Ta82": [1.21, 0.3, 10.06], "Ta83": [7.77, 7.99, 8.67], "Ta84": [10.18, 5.46, 3.55], "Ta85": [0.65, 6.26, 0.85], "Ta86": [8.11, 0.46, 7.83], "Ta87": [3.06, 9.19, 9.05], "Ta88": [5.53, 8.94, 0.55], "Ta89": [11.35, 10.69, 7.07], "Ta90": [5.21, 6.3, 6.72], "Ta91": [6.24, 5.57, 9.9], "Ta92": [4.51, 6.12, 1.58], "Ta93": [7.18, 3.6, 6.96], "Ta94": [10.26, 9.18, 2.29], "Ta95": [4.57, 1.22, 8.19], "Ta96": [10.3, 2.02, 4.45], "Ta97": [7.61, 0.88, 2.38], "Ta98": [10.47, 4.8, 6.7], "Ta99": [0.14, 7.77, 8.89], "Ta100": [9.44, 8.26, 5.37], "Ta101": [1.36, 0.01, 3.9], "Ta102": [2.2, 5.79, 4.43], "Ta103": [6.16, 9.85, 5.91], "Ta104": [2.3, 9.15, 1.49], "Si105": [5.18, 7.85, 2.11]}}, "gap_in_hse06_ev": 4.89, "gap_in_r2scan_ev": 3.77, "levels": [{"charges": "+2/+1", "above_valence_edge_in_hse06_ev": 4.14, "below_conduction_edge_in_hse06_ev": 0.75, "above_valence_edge_in_r2scan_ev": 2.89, "notes_on_hse06": ["Here a carrier lies mainly on the film's atoms beyond the defect's first neighbours at charge +2, in a trap that the film has anyway or that the defect made."]}, {"charges": "+1/0", "above_valence_edge_in_hse06_ev": 3.32, "below_conduction_edge_in_hse06_ev": 1.57, "above_valence_edge_in_r2scan_ev": 2.58, "notes_on_hse06": ["Here the spin changes on the atoms beside the Si, and hardly on the Si itself."]}, {"charges": "0/−1", "above_valence_edge_in_hse06_ev": 4.14, "below_conduction_edge_in_hse06_ev": 0.74, "above_valence_edge_in_r2scan_ev": 3.32, "notes_on_hse06": ["Here the spin changes on the atoms beside the Si, and hardly on the Si itself."]}, {"charges": "−1/−2", "above_valence_edge_in_hse06_ev": 4.49, "below_conduction_edge_in_hse06_ev": 0.4, "above_valence_edge_in_r2scan_ev": 3.62, "notes_on_hse06": ["Here the spin changes on the atoms beside the Si, and hardly on the Si itself."]}, {"charges": "+2/0", "above_valence_edge_in_hse06_ev": 3.73, "below_conduction_edge_in_hse06_ev": 1.16, "above_valence_edge_in_r2scan_ev": 2.73, "notes_on_hse06": ["Here a carrier lies mainly on the film's atoms beyond the defect's first neighbours at charge +2, in a trap that the film has anyway or that the defect made."]}], "vertical_levels": [{"from_charge": "+1", "to_charge": "+2", "above_valence_edge_in_hse06_ev": 2.45, "below_conduction_edge_in_hse06_ev": 2.44}, {"from_charge": "+1", "to_charge": "0", "above_valence_edge_in_hse06_ev": 4.32, "below_conduction_edge_in_hse06_ev": 0.57}, {"from_charge": "0", "to_charge": "+1", "above_valence_edge_in_hse06_ev": 2.32, "below_conduction_edge_in_hse06_ev": 2.57}, {"from_charge": "−1", "to_charge": "0", "above_valence_edge_in_hse06_ev": 3.49, "below_conduction_edge_in_hse06_ev": 1.4}, {"from_charge": "−2", "to_charge": "−1", "above_valence_edge_in_hse06_ev": 3.94, "below_conduction_edge_in_hse06_ev": 0.95}], "u_by_charge_in_hse06_ev": {"0": 0.83, "−1": 0.35}, "states_in_hse06": [{"charge": "+2", "unpaired_electrons": 0, "carriers": "some trapped elsewhere in the film", "lowest_of_the_charges_tried_at_fermi_levels": "below 3.73 eV", "formation_energy_in_r2scan_ev": 0.86, "correction_included_in_hse06_ev": 0.55, "bonds_of_the_added_Si": "O at 1.69, O at 1.70 Å", "new_bonds_between_anions": ["O41–Si105 at 1.70 Å", "O61–Si105 at 1.69 Å"], "trapped_pairs": [{"what": "a pair of electrons", "mainly_on": [{"atom": "Ta92", "share": 0.28, "from_the_added_atom_angstrom": 3.2, "bonds": "O at 1.89, O at 1.96, O at 1.97, O at 2.05, O at 2.07 Å"}, {"atom": "Ta88", "share": 0.27, "from_the_added_atom_angstrom": 3.4, "bonds": "O at 1.94, O at 1.95, O at 1.96, O at 2.02, O at 2.09 Å"}]}], "other_minima": [{"uncorrected_energy_over_this_in_hse06_ev": 0.54, "unpaired_electrons": 0, "carriers": "on or beside the defect"}, {"uncorrected_energy_over_this_in_hse06_ev": 1.11, "unpaired_electrons": 2, "carriers": "on or beside the defect"}], "unpaired_electrons_tried_in_either_method": [0, 2], "starts": {"HSE06": 3, "r²SCAN": 12}, "largest_force_ev_per_angstrom": 0.024, "relaxed_positions_of_atoms_that_moved_over_0.15_angstrom": {"O27": [10.02, 3.66, 3.43], "O41": [5.95, 5.67, 2.46], "O59": [7.36, 2.86, 2.5], "O61": [8.11, 5.56, 3.37], "O63": [5.02, 3.23, 3.8], "Ta92": [4.29, 6.23, 1.39], "Si105": [7.27, 6.74, 2.5]}}, {"charge": "+1", "unpaired_electrons": 1, "carriers": "on or beside the defect", "formation_energy_in_r2scan_ev": 3.75, "correction_included_in_hse06_ev": 0.18, "bonds_of_the_added_Si": "O at 1.69, O at 1.75, Ta at 2.62 Å", "new_bonds_between_anions": ["O6–Si105 at 1.69 Å", "O13–Si105 at 1.75 Å"], "atoms_with_most_spin": [{"atom": "Ta92", "spin": 0.28, "from_the_added_atom_angstrom": 2.6, "bonds": "O at 1.88, O at 1.97, O at 2.08, O at 2.10, O at 2.15, Si at 2.62 Å"}, {"atom": "Ta88", "spin": 0.21, "from_the_added_atom_angstrom": 2.6, "bonds": "O at 1.90, O at 1.94, O at 1.97, O at 2.00, O at 2.16 Å"}, {"atom": "Si105", "spin": 0.15}], "other_minima": [{"uncorrected_energy_over_this_in_hse06_ev": -0.18, "unpaired_electrons": 1, "carriers": "some trapped elsewhere in the film"}], "unpaired_electrons_tried_in_either_method": [1, 3], "starts": {"HSE06": 3, "r²SCAN": 16}, "largest_force_ev_per_angstrom": 0.02, "relaxed_positions_of_atoms_that_moved_over_0.15_angstrom": {"O6": [4.7, 9.34, 4.4], "O13": [4.15, 9.86, 1.66], "O41": [5.81, 5.52, 2.6], "O42": [2.23, 9.28, 3.54], "O47": [2.56, 7.13, 0.93], "O49": [4.73, 10.86, 6.87], "O55": [5.96, 6.98, 11.4], "O71": [2.15, 9.83, 10.98], "O74": [5.73, 8.04, 6.32], "Ta88": [5.67, 8.93, 0.42], "Ta92": [4.44, 6.37, 1.63], "Ta104": [2.28, 8.96, 1.55], "Si105": [4.68, 8.68, 2.85]}}, {"charge": "0", "unpaired_electrons": 0, "carriers": "on or beside the defect", "lowest_of_the_charges_tried_at_fermi_levels": "above 3.73 eV and below 4.14 eV", "formation_energy_in_r2scan_ev": 6.33, "bonds_of_the_added_Si": "O at 1.70, O at 1.75, Ta at 2.47 Å", "new_bonds_between_anions": ["O6–Si105 at 1.69 Å", "O13–Si105 at 1.75 Å"], "unpaired_electrons_tried_in_either_method": [0, 2], "starts": {"HSE06": 1, "r²SCAN": 19}, "largest_force_ev_per_angstrom": 0.023, "relaxed_positions_of_atoms_that_moved_over_0.15_angstrom": {"O6": [4.69, 9.39, 4.45], "O13": [4.19, 10.04, 1.77], "O15": [4.57, 9.22, 10.15], "O34": [7.43, 3.17, 5.17], "O41": [5.83, 5.52, 2.54], "O47": [2.57, 7.07, 0.93], "O49": [4.75, 10.85, 6.93], "O55": [5.82, 7.03, 11.34], "O59": [7.4, 2.92, 2.45], "O71": [2.18, 9.84, 10.97], "O74": [5.76, 8.01, 6.31], "Ta78": [6.7, 4.25, 3.62], "Ta88": [5.58, 9.0, 0.42], "Ta92": [4.43, 6.62, 1.68], "Ta104": [2.36, 8.95, 1.49], "Si105": [4.66, 8.77, 2.88]}}, {"charge": "−1", "unpaired_electrons": 1, "carriers": "on or beside the defect", "lowest_of_the_charges_tried_at_fermi_levels": "above 4.14 eV and below 4.49 eV", "formation_energy_in_r2scan_ev": 9.65, "correction_included_in_hse06_ev": -0.07, "bonds_of_the_added_Si": "O at 1.70, O at 1.73, Ta at 2.42 Å", "new_bonds_between_anions": ["O6–Si105 at 1.70 Å", "O13–Si105 at 1.73 Å"], "atoms_with_most_spin": [{"atom": "Ta104", "spin": 0.37, "from_the_added_atom_angstrom": 2.7, "bonds": "O at 1.97, O at 2.01, O at 2.08, O at 2.08, O at 2.19, O at 2.22 Å"}, {"atom": "Ta88", "spin": 0.19, "from_the_added_atom_angstrom": 2.6, "bonds": "O at 1.90, O at 1.98, O at 1.99, O at 2.08, O at 2.22 Å"}], "unpaired_electrons_tried_in_either_method": [1], "starts": {"HSE06": 1, "r²SCAN": 18}, "largest_force_ev_per_angstrom": 0.037, "relaxed_positions_of_atoms_that_moved_over_0.15_angstrom": {"O3": [4.4, 4.85, -0.14], "O6": [4.71, 9.4, 4.5], "O13": [4.23, 10.12, 1.87], "O15": [4.59, 9.27, 10.07], "O29": [2.65, 3.89, 9.31], "O34": [7.43, 3.17, 5.17], "O41": [5.86, 5.52, 2.55], "O47": [2.59, 7.07, 0.99], "O49": [4.77, 10.86, 6.94], "O55": [5.75, 7.05, 11.37], "O59": [7.44, 2.92, 2.43], "O71": [2.22, 9.88, 10.93], "O74": [5.79, 7.98, 6.32], "Ta78": [6.72, 4.23, 3.61], "Ta88": [5.51, 9.03, 0.42], "Ta92": [4.44, 6.68, 1.78], "Ta104": [2.42, 8.96, 1.49], "Si105": [4.65, 8.8, 2.92]}}, {"charge": "−2", "unpaired_electrons": 0, "lowest_of_the_charges_tried_at_fermi_levels": "above 4.49 eV", "formation_energy_in_r2scan_ev": 13.28, "correction_included_in_hse06_ev": -0.03, "bonds_of_the_added_Si": "O at 1.70, O at 1.72, Ta at 2.40 Å", "new_bonds_between_anions": ["O6–Si105 at 1.70 Å", "O13–Si105 at 1.72 Å"], "other_minima": [{"uncorrected_energy_over_this_in_hse06_ev": 0.06, "unpaired_electrons": 0}], "unpaired_electrons_tried_in_either_method": [0], "starts": {"HSE06": 2, "r²SCAN": 9}, "largest_force_ev_per_angstrom": 0.055, "relaxed_positions_of_atoms_that_moved_over_0.15_angstrom": {"O3": [4.39, 4.82, -0.17], "O6": [4.72, 9.42, 4.55], "O13": [4.27, 10.15, 1.96], "O15": [4.6, 9.31, 10.0], "O25": [3.77, 6.78, 5.37], "O28": [6.99, 10.27, 12.39], "O29": [2.61, 3.85, 9.33], "O34": [7.42, 3.17, 5.18], "O39": [8.83, 1.19, 3.84], "O41": [5.86, 5.49, 2.55], "O47": [2.59, 7.05, 1.04], "O49": [4.77, 10.86, 6.96], "O55": [5.72, 7.06, 11.4], "O59": [7.45, 2.92, 2.41], "O63": [5.05, 3.02, 3.73], "O67": [5.81, 7.11, 8.67], "O71": [2.25, 9.91, 10.91], "O74": [5.81, 7.96, 6.33], "Ta78": [6.72, 4.21, 3.59], "Ta88": [5.44, 9.03, 0.44], "Ta91": [6.12, 5.56, 9.99], "Ta92": [4.44, 6.7, 1.83], "Ta104": [2.49, 8.95, 1.48], "Si105": [4.66, 8.81, 2.96]}}]}